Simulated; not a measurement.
{"formula": "Fe2PuCl8", "space_group": "C2/m", "property": "refractive index and optical absorption", "method": {"name": "r²SCAN+U+rVV10 by independent particles, moved to HSE06's gap, without excitons, local fields, phonons or spin–orbit coupling", "program": "dft", "known_error": "We have no test on magnets, and in our tests on 54 other crystals with direct gaps over 1.2 eV, it missed the refractive index measured below the gap by 3% on average."}, "notes": ["Spin–orbit coupling, which is left out, splits a partly filled f shell, and may change the gap and this spectrum markedly.", "HSE06 can hold up moments and open a false gap in a compound that is really a metal, as many with one d electron or a mixed valence are.", "The onsets share the error of HSE06's gap. We have no test on such magnets, and in our tests on four magnetic dioxides of actinides HSE06 missed the measured gap by 0.3 eV on average.", "The remaining notes are on the crystal's structure and ground state.", "A partly filled 5f shell has several states in r²SCAN, and a calculation can end in one that is up to 0.1 eV per atom above the lowest, with another gap and another ranking of the magnetic orders.", "r²SCAN puts the filled 5f levels of plutonium too high and the empty ones too low, so the real gap may be much wider than r²SCAN's, as it was by 1.5 to 2 eV in our tests of three dioxides.", "r²SCAN+U+rVV10 can choose the wrong magnetic order, or give one to a crystal that really has none."], "caution": "Some of these results are doubtful; see the notes after them.", "values": {"refractive_index_at_long_wavelengths": 2.46, "electronic_permittivity": 6.04, "refractive_index_at_589_nm": 1.81, "refractive_index_at_589_nm_by_polarisation": {"at 43° from c": 1.62, "along b": 1.82, "at 46° from a": 1.98}, "birefringence_at_long_wavelengths": 1.349, "birefringence_at_589_nm": 0.367, "abbe_number": null, "onset_of_direct_absorption_at_1_per_μm_eV": 0.66, "onset_above_band_gap_eV": 0.03, "onset_of_direct_absorption_at_10_per_μm_eV": 0.66, "direct_absorption_at_589_nm_per_μm": 0.97, "efficiency_of_an_ideal_solar_cell_0.5_μm_thick_by_direct_absorption_percent": 14.5}, "structure": {"cell": {"a": 12.88, "b": 7.372, "c": 6.24, "beta": 93.21}, "sites": [["Fe", "4i", 0.1866, 0, 0.6306], ["Pu", "2a", 0, 0, 0], ["Cl", "4i", 0.1729, 0, 0.2563], ["Cl", "4i", 0.3474, 0, 0.7555], ["Cl", "8j", 0.084, 0.2386, 0.7446]], "relaxed_in": "r²SCAN+U+rVV10 (U = 2.5 eV on Fe)", "starting_structure": "a calculated one from the Alexandria database"}, "ground_state": {"method": "r²SCAN+U+rVV10", "program": "dft", "energy_above_hull_meV_per_atom": 114, "magnetic_order": "antiferromagnetic"}, "notes_on_the_results": {"notes": ["Every transition is moved up by 0.12 eV, which makes the least direct gap 0.66 eV, as in HSE06. The band gap in HSE06 is 0.63 eV, and without phonons nothing is absorbed between the two.", "The transition across r²SCAN+U+rVV10's least direct gap is weak: its Kane energy 2|p|²/m is 0.13 eV, as a mean over polarisations. No transition at that point up to 3.0 eV higher has a mean Kane energy of 1 eV. But absorption is strong just above that gap, so the transition across the least direct gap doesn't describe the edge.", "Some polarisation reaches 1 per μm at 0.66 eV, and each has done so by 1.08 eV. But they don't all reach it at once until 1.65 eV.", "Up to 8 eV, the mean ε₂, smoothed by 0.1 eV, has 5 peaks, of which the lowest in energy and the most prominent are 7.1 at 0.7 eV, 2.3 at 4.2 eV, 1.9 at 5.5 eV and 2.7 at 7.2 eV.", "Light of 589 nm lies above the direct gap, so the index there is the real part of a complex one, which we haven't tested and which can change fast with the wavelength. The mean index rises by 0.0732 from 656 to 486 nm, for an Abbe number of 11.2, which doesn't count, since the crystal absorbs at or near those wavelengths.", "Sunlight (AM1.5G) offers 61.3 mA/cm² above the band gap of 0.63 eV, of which a film 500 nm thick on a mirror, with no reflection at its front, absorbs 44.9. With only the radiative loss of a perfect absorber with that gap, a film's efficiency would be 14.5%.", "In a magnet one shift for all transitions is crude, and those within an ion's own shell, which colour many such crystals, are missing. Local fields would lower the index and the absorption most for light polarised perpendicular to its chains. With Pu, spin–orbit coupling could lower the edge by anything from almost nothing to about 1.2 eV, and no value from this spectrum is corrected for that. If p, d or f levels of Pu form a band edge, spin–orbit coupling mixes them, which can brighten a weak or forbidden transition, though not one that parity forbids, and can shrink the spread between polarisations. r²SCAN+U+rVV10 misplaces the f levels of Pu, so the transitions from or to them are unreliable.", "Where absorption is strong near so narrow a direct gap, a small error in that gap changes the index greatly, even at long wavelengths. So the index, the permittivity and any birefringence may be far off.", "The remaining notes are on the crystal's structure and ground state.", "The crystal's relaxation moved far from the starting structure.", "The ground state's moments on plutonium are the spins alone, without the orbital moments that spin–orbit coupling brings. The real moments on plutonium, and their order, may be quite different, or they may vanish."]}, "run_times": {"this_property": ["HSE06 single point with band energies, 2 runs (22 atoms, 18 k-points, bands at 7 k-points, spin-polarised): 12 min each on 32 vCPUs (Intel Xeon).", "PBEsol+U single point, 2 runs (22 atoms, 4 k-points, spin-polarised): 23 s to 2.6 min each on 4 vCPUs (Intel Xeon).", "PBEsol+U search for the lowest filling of the orbitals (22 atoms, 4 k-points, spin-polarised, light settings): 2.9 min on 4 vCPUs (Intel Xeon).", "r²SCAN+U+rVV10 single point with independent-particle optics, 2 runs (22 atoms, 72 k-points, spin-polarised): 2.2 min (1 k-point for the optics, 78 empty bands) and 43 min (150 empty bands, k·p interpolation between the k-points) on 16 vCPUs (Intel Xeon).", "Together these used 25 vCPU-hours."]}}